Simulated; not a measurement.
{"formula": "C8H6S2", "space_group": "P2_1/c", "property": "orbital make-up of the electronic states", "method": {"name": "r²SCAN+rVV10, with Löwdin's projections of the states", "program": "our DFT code", "known_error": "In our tests on 61 crystals, our DFT code and VASP agreed within 0.05 eV on a centre and 1 point on a share nine times in ten, but another choice of orbitals often changes a share by 10 to 60% of itself, and typically moves a centre by 0.1 eV, or by 0.3 for an early metal's d and 0.7 for a metal's p."}, "notes": ["Our DFT code projects the states on free atoms' orbitals, made orthogonal by Löwdin's method, and our own script averages over energy, so counts and shares are approximate.", "A shell's centre is the mean energy of the middle 80% of its filled states, over all its element's atoms, and its marks are the means around their 10% and 90% points. Its count includes its share of the bonds, so a formally empty shell has one too.", "Energies are from the valence-band top, and states are counted down to −12 eV, or −17 for C 2p and S 3p. A shell may have gaps between its marks, so its centre is a mean and needn't be a level. Weight in a distant band can pull a mark far out, and the centre too.", "The shares of the highest filled and the lowest empty state are means over any states that are degenerate with them. Those within 0.3 eV can differ, since a flatter band nearby can outweigh that state.", "The rest of the states lies in shells that aren't named, such as most elements' outer s, or in no orbital, as between the atoms.", "The remaining notes are on the crystal's structure and ground state.", "In a crystal of molecules, the gap in r²SCAN+rVV10 was typically 35 to 45% narrower than by G₀W₀ in our tests."], "values": {"filled_shells": {"C 2p": {"electrons_per_atom": 3.1, "centre_eV": -5.57, "lower_mark_eV": null, "upper_mark_eV": -1.2}, "H 1s": {"electrons_per_atom": 0.7, "centre_eV": -6.73, "lower_mark_eV": -9.7, "upper_mark_eV": -4.2}, "S 3p": {"electrons_per_atom": 3.9, "centre_eV": -3.97, "lower_mark_eV": -8.7, "upper_mark_eV": -1.4}}, "shares_within_0.3_eV_of_the_valence_band_top_percent": {"C 2p": 93, "S 3p": 5, "the rest": 2}, "shares_within_0.3_eV_of_the_conduction_band_bottom_percent": {"C 2p": 73, "S 3p": 20, "H 1s": 1, "the rest": 6}, "shares_of_the_highest_filled_state_percent": {"C 2p": 92, "S 3p": 6, "the rest": 2}, "shares_of_the_lowest_empty_state_percent": {"C 2p": 74, "S 3p": 20, "the rest": 6}}, "structure": {"cell": {"a": 7.493, "b": 5.697, "c": 8.933, "beta": 105.48}, "sites": [["C", "4e", 0.0743, 0.0196, 0.0687], ["C", "4e", 0.1008, 0.2052, 0.1713], ["C", "4e", 0.2627, 0.1823, 0.2955], ["C", "4e", 0.3592, 0.5191, 0.7863], ["H", "4e", 0.0068, 0.147, 0.6574], ["H", "4e", 0.3066, 0.1891, 0.8873], ["H", "4e", 0.4869, 0.5819, 0.8633], ["S", "4e", 0.2527, 0.6817, 0.626]], "relaxed_in": "r²SCAN+rVV10", "starting_structure": "a measured one from the Crystallography Open Database"}, "ground_state": {"method": "r²SCAN+rVV10", "program": "our DFT code", "energy_above_hull_meV_per_atom": 193, "magnetic_order": "none"}, "notes_on_the_results": {"notes": ["Part of C 2p lies far down, among the s bands, which pull its lower mark down to −11.6 eV, so that isn't given as a value."]}, "run_times": {"this_property": ["Our DFT code, r²SCAN+rVV10 single point with density of states (32 atoms, 60 k-points, 560-point k-mesh for the density of states): 40 s on 16 vCPUs (AMD EPYC)."]}}